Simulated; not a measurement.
{"formula": "Na3ErCl6", "space_group": "P2_1/c", "property": "Raman spectrum", "method": {"name": "harmonic modes at Γ, from force constants by displacements in r²SCAN+rVV10, and Born charges and Raman tensors by perturbation theory in r²SCAN, with Placzek's formula for a powder's areas at 532 nm and 300 K, off resonance", "program": "Our DFT code, with our own scripts for the modes, their symmetries and their areas", "known_error": "In our tests on 40 insulators, half of 110 measured Raman lines were met within 1.4%, and nine in ten within 7%; the line of largest area was the one that is measured strongest in 8 of 10 crystals (whose spectra we took from memory), and no efficiency was set against a measured one."}, "notes": ["Strongest means of largest area. Widths aren't calculated, and a narrow line may stand taller.", "Only a few kinds of bond are examined in naming a mode's motion, so it may also stretch others.", "Our tests of these vibrations against measurement had no crystal with a partly filled 4f shell in the core.", "The remaining notes are on the crystal's structure and ground state.", "Only estimates put some other structures of this formula higher, so one may still be lower. They rest partly on a stored DFT result in VASP's r²SCAN+rVV10, shifted by a fit to the scale of our DFT code's r²SCAN+rVV10, and partly on a structure that a learned potential relaxed, and DFT didn't.", "Er is calculated as trivalent, with its 4f electrons held in the core, so their moment and levels are left out. Its PAW file is pslibrary's, regenerated with an added f projector that was set by agreement with VASP.", "The gap in r²SCAN+rVV10 is usually too narrow, but the 4f levels that are left out, above all Pr's and Tb's, can really lie inside a wide gap, and make the real one narrower still."], "caution": "Some of these results are doubtful; see the notes after them.", "values": {"lines_allowed_by_symmetry": 24, "strongest_line_cm-1": 281, "strongest_line_percent_of_area": 17, "strongest_line_efficiency_1e-9_per_cm_per_sr": 18, "total_efficiency_1e-9_per_cm_per_sr": 110, "lines": [{"frequency_cm-1": 55, "symmetry": "Ag", "area_percent_of_strongest": 69, "kinetic_energy_and_motion": "Cl 68%, Na 32%; turns ErCl₆ groups"}, {"frequency_cm-1": 60, "symmetry": "Bg", "area_percent_of_strongest": 1, "kinetic_energy_and_motion": "Cl 86%; turns ErCl₆ groups"}, {"frequency_cm-1": 75, "symmetry": "Ag", "area_percent_of_strongest": 20, "kinetic_energy_and_motion": "Cl 92%; turns ErCl₆ groups"}, {"frequency_cm-1": 86, "symmetry": "Bg", "area_percent_of_strongest": 12, "kinetic_energy_and_motion": "Cl 72%, Na 28%; turns ErCl₆ groups"}, {"frequency_cm-1": 89, "symmetry": "Ag", "area_percent_of_strongest": 10, "kinetic_energy_and_motion": "Na 67%, Cl 33%"}, {"frequency_cm-1": 96, "symmetry": "Bg", "area_percent_of_strongest": 11, "kinetic_energy_and_motion": "Cl 79%, Na 21%; turns ErCl₆ groups"}, {"frequency_cm-1": 103, "symmetry": "Ag", "area_percent_of_strongest": 19, "kinetic_energy_and_motion": "Cl 80%, Na 20%; turns ErCl₆ groups"}, {"frequency_cm-1": 110, "symmetry": "Bg", "area_percent_of_strongest": 13, "kinetic_energy_and_motion": "Cl 62%, Na 38%"}, {"frequency_cm-1": 118, "symmetry": "Ag", "area_percent_of_strongest": 36, "kinetic_energy_and_motion": "Cl 59%, Na 41%"}, {"frequency_cm-1": 127, "symmetry": "Bg", "area_percent_of_strongest": 41, "kinetic_energy_and_motion": "Cl 61%, Na 39%"}, {"frequency_cm-1": 138, "symmetry": "Ag", "area_percent_of_strongest": 15, "kinetic_energy_and_motion": "Na 58%, Cl 42%"}, {"frequency_cm-1": 143, "symmetry": "Bg", "area_percent_of_strongest": 18, "kinetic_energy_and_motion": "Na 56%, Cl 44%"}, {"frequency_cm-1": 151, "symmetry": "Ag", "area_percent_of_strongest": 67, "kinetic_energy_and_motion": "Cl 93%; bends ErCl₆ groups"}, {"frequency_cm-1": 158, "symmetry": "Bg", "area_percent_of_strongest": 16, "kinetic_energy_and_motion": "Cl 64%, Na 36%"}, {"frequency_cm-1": 163, "symmetry": "Ag", "area_percent_of_strongest": 65, "kinetic_energy_and_motion": "Cl 90%; bends ErCl₆ groups"}, {"frequency_cm-1": 165, "symmetry": "Bg", "area_percent_of_strongest": 16, "kinetic_energy_and_motion": "Cl 88%; bends ErCl₆ groups"}, {"frequency_cm-1": 180, "symmetry": "Ag", "area_percent_of_strongest": 8, "kinetic_energy_and_motion": "Na 56%, Cl 44%"}, {"frequency_cm-1": 190, "symmetry": "Bg", "area_percent_of_strongest": 31, "kinetic_energy_and_motion": "Cl 51%, Na 49%"}, {"frequency_cm-1": 224, "symmetry": "Ag", "area_percent_of_strongest": 8, "kinetic_energy_and_motion": "Cl 100%; stretches Er–Cl antisymmetrically"}, {"frequency_cm-1": 234, "symmetry": "Ag", "area_percent_of_strongest": 1, "kinetic_energy_and_motion": "Cl 99%; stretches Er–Cl antisymmetrically"}, {"frequency_cm-1": 236, "symmetry": "Bg", "area_percent_of_strongest": 6, "kinetic_energy_and_motion": "Cl 100%; stretches Er–Cl antisymmetrically"}, {"frequency_cm-1": 247, "symmetry": "Bg", "area_percent_of_strongest": "<1", "kinetic_energy_and_motion": "Cl 95%; stretches Er–Cl antisymmetrically"}, {"frequency_cm-1": 281, "symmetry": "Bg", "area_percent_of_strongest": 1, "kinetic_energy_and_motion": "Cl 99%; stretches Er–Cl symmetrically"}, {"frequency_cm-1": 281, "symmetry": "Ag", "area_percent_of_strongest": 100, "kinetic_energy_and_motion": "Cl 100%; stretches Er–Cl symmetrically"}], "optical_modes_by_where_symmetry_allows_them": {"Raman": "12Ag + 12Bg", "infrared": "17Au + 16Bu"}, "mean_electronic_permittivity": 2.69}, "structure": {"cell": {"a": 6.677, "b": 7.204, "c": 11.895, "beta": 123}, "sites": [["Na", "2a", 0, 0, 0], ["Na", "4e", 0.2083, 0.0887, 0.7428], ["Er", "2d", 0.5, 0, 0.5], ["Cl", "4e", 0.114, 0.1796, 0.4317], ["Cl", "4e", 0.254, 0.6934, 0.4217], ["Cl", "4e", 0.4051, 0.0604, 0.2589]], "relaxed_in": "r²SCAN+rVV10", "starting_structure": "a measured one from the Crystallography Open Database"}, "ground_state": {"method": "r²SCAN+rVV10", "program": "our DFT code", "energy_above_hull_meV_per_atom": 0, "magnetic_order_without_4f_moments": "none"}, "notes_on_the_results": {"notes": ["The line at 55 cm⁻¹ is 69% as strong as the strongest, so the calculation's error could make them change places.", "In the vibration at 281 cm⁻¹, with the largest move of an atom taken as 0.1 Å, the first-order changes of length include +0.07 to +0.10 Å for Er–Cl (2.59 to 2.61 Å long, and changing most at 2.59) and −0.08 to 0.00 Å for Na–Cl (2.69 to 3.13 Å long, and changing most at 2.69).", "For the three strongest lines, the sites with at least 15% of the kinetic energy are: Cl1 (46%), Cl2 (33%) and Cl3 (21%) in the Ag line at 281 cm⁻¹; Na2 (32%), Cl1 (27%), Cl2 (25%) and Cl3 (16%) in the Ag line at 55 cm⁻¹; Cl2 (54%), Cl1 (24%) and Cl3 (15%) in the Ag line at 151 cm⁻¹. An element's sites are numbered in the structure's order.", "The polar mode at 25 cm⁻¹ is so soft that a small error in the forces would move it far.", "A separate calculation of its harmonic spectrum, by frozen waves, found no imaginary mode at its own wavevectors."]}, "run_times": {"this_property": ["Our DFT code, r²SCAN+rVV10 finite-difference Γ-point phonons with their ground state (20 atoms, 24 k-points): 92 min on 16 vCPUs (Intel Xeon).", "Our DFT code, r²SCAN DFPT permittivity and Born charges with their ground state (20 atoms, 24 k-points, 96-point k-mesh for the field's response in a reduced basis): 2.1 min on 16 vCPUs (AMD EPYC).", "Our DFT code, r²SCAN DFPT Raman tensors and χ⁽²⁾ with their ground state (20 atoms, 18 k-points, 32-point k-mesh for the field's response in a reduced basis): 15 min on 16 vCPUs (Intel Xeon).", "Together these used 29 vCPU-hours."]}}